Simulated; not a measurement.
{"formula": "NaCdPO4", "space_group": "Pnma", "property": "Bader charges", "method": {"name": "r²SCAN, with Bader's analysis of the density", "program": "our DFT code", "known_error": "In our tests on over 100 crystals, our DFT code's and VASP's mean charges of an element differed by 0.01 e in the median, and by about 0.3 e at most, in perchlorates, where our DFT code's match a calculation with all the electrons."}, "notes": ["A Bader charge is not an oxidation state: in a salt it's usually smaller, and in an alloy it also counts how the atoms share the space.", "Our own script averages the atoms' charges, and gives any maximum of the density on a bond between two like atoms of a non-metal or metalloid to those atoms.", "The remaining notes are on the crystal's structure and ground state.", "The gap in r²SCAN is typically 20 to 30% too narrow, by our tests."], "structure": {"cell": {"a": 10.859, "b": 6.512, "c": 5.042}, "sites": [["Na", "4a", 0, 0, 0], ["Cd", "4c", 0.2149, 0.25, 0.4824], ["P", "4c", 0.3975, 0.25, 0.9302], ["O", "4c", 0.0306, 0.25, 0.677], ["O", "4c", 0.3946, 0.25, 0.2339], ["O", "8d", 0.1698, 0.5615, 0.3064]], "relaxed_in": "r²SCAN", "starting_structure": "a measured one from the Crystallography Open Database"}, "values": {"mean_charges_e": {"Na": 0.89, "Cd": 1.43, "P": 3.85, "O": -1.54}, "mean_basin_volumes_Å3": {"Na": 8.3, "Cd": 15.2, "P": 2.9, "O": 15.7}}, "ground_state": {"method": "r²SCAN", "program": "our DFT code", "energy_above_hull_meV_per_atom": 0, "magnetic_order": "none"}, "notes_on_the_results": {"notes": ["The remaining notes are on the crystal's structure and ground state.", "The crystal's relaxation began in space group Pna2_1 with 28 atoms in the primitive cell, and ended within 0.03 Å of the higher symmetry of space group Pnma."]}, "run_times": {"this_property": ["Our DFT code, r²SCAN single point with Bader charges (28 atoms, 108 k-points): 31 s on 16 vCPUs (AMD EPYC)."]}}